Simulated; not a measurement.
{"property": "capture of carriers at a defect's level", "host": "β-Si₃N₄", "formula": "Si3N4", "space_group": "P6_3/m", "defect": "C on a site of Si next to a vacancy of Si", "symbol": "C_Si–v_Si", "level": "(0/-1)", "method": "Every value is calculated by DFT, and not measured, in our plane-wave PAW DFT code. Each is under its method's name: the screened hybrid HSE06; DD-r²SCAN, which is r²SCAN with a share of 1/ε∞ = 0.248 of unscreened exact exchange; the middle-range hybrid HISS; or plain r²SCAN, whose gap is too narrow. The cell has 168 sites, on r²SCAN's lattice, with one mean-value k-point and smooth cutoffs centred on 480 eV (HSE06 and HISS) and 510 eV (DD-r²SCAN and r²SCAN). Each charge's start came from a search of many sites, shapes and spins in r²SCAN and HSE06, on an earlier build. HSE06 relaxed those starts. To find two states that a downhill path joins, one charge's structure is then given the other charge and relaxed. Each method relaxed both states at those spins, and followed each along the line through the minima, with closed shells kept unpolarised. Lower electronic states were searched for at both minima's structures, and not at the other points. The points take a looser SCF tolerance than the default, which moved a test's energy by under 0.2 meV. Where the carrier leaves its orbital on the defect, the difference of the two curves is extended as a straight line. Levels have Kumagai and Oba's correction (Phys. Rev. B 89, 195205), and count from that method's own band edges. The ions beyond the cell are added, as a second vibration that a point charge displaces, to the relaxation energies, Huang–Rhys factors, light, barriers and cross-sections. Cross-sections follow Alkauskas, Yan and Van de Walle (Phys. Rev. B 90, 075202), on each method's anharmonic curves. All take HSE06's electron–phonon coupling with the bands within 26 meV of the edge, uncorrected for the cell's charge, and a point charge's Sommerfeld factor at HSE06's harmonic mean mass. That analysis is by our own code. There is no spin–orbit coupling, dispersion term, vibrational entropy or narrowing of the gap by vibrations.", "lab_check": {"result": "This kind missed most of the marks that were set before it was compared with measurements. Only its levels passed. The figures are HSE06's, mostly for Si, Ge and GaN, and no gate oxide or silicon nitride was checked.", "levels": "Passed in HSE06 and DD-r²SCAN, and missed in the other two. 55 of 57 were found, and missed by 0.13 eV on average (10% of the gap), and by up to 0.67. DD-r²SCAN's missed by 0.13, HISS's by 0.18 and r²SCAN's by 0.28. Differences within a host missed by 0.14 eV, which is 90% of their mean size, though those over 0.2 eV had the right sign in 93% of pairs. The only three in oxides (Ga₂O₃ and ZnO) were all about 0.4 eV too shallow (34 to 71% of their depth). HSE06's gaps of GaN and AlN are 8% too narrow, and the other hybrids' 5 to 16% too wide. Oxides' gaps may be further off.", "relaxation_energies": "Missed. 20 were too large by 0.17 eV on average (53% of the measured mean), as an offset and not a factor, and the other hybrids' were larger still. In GaN about 0.07 eV of that comes from how the measured ones are defined. Changes within a host were good to 28%, and those over 0.1 eV had the right sign in 96% of pairs. Ten phonon energies were 37% too low, largely as they leave out the ions beyond the cell.", "light": "Missed. All 16 energies were too low, by 0.45 eV on average (17%; DD-r²SCAN's missed by 12% and HISS's by 11%) and by up to 1.3 in ZnO, though changes over 0.2 eV within a host all had the right sign. Ten widths in GaN were within 11% on average, but their order was unreliable.", "cross_sections": "Missed badly. 30 of 44 got a value. The 16 that release under three times their relaxation energy were off by a median factor of 10, and by up to 10⁵. The other 14 were off by a median factor of about 6,000, and by up to 10¹⁰ or more, nearly all too low, as were all 7 at attractive centres.", "barriers": "Missed. The cross-sections' own had a value for only 11, which missed by 0.02 eV on average, or as much as their size. Of the 16 classical barriers on the curves, 8 were under 0.1 eV, and the rest were 0.12 to 2.3 eV. So a high barrier or a small cross-section here doesn't show that the real capture is slow."}, "known_error": "A random sample, of 69 levels of 25 defects, was repeated in HSE06 in a cell about twice as large, at one k-point. In gaps over 2 eV the levels moved by 0.3% of the gap on average, the relaxation energies by 1.5% of their mean and the barriers by 5% of theirs. In narrower gaps those were 1.3%, 7% and 27%, the last mostly in a few cases. Cross-sections typically moved under twofold, but at worst by over 10⁵ (in Ge). By the later, fuller set of those repeats, about one in nine distances between the minima, and one in seven Huang–Rhys factors, moved by 10% or more. Searching 26 crossings in all coordinates changed their barriers by about 20% of their mean, and lowered 5 by over 0.1 eV. In a small cell, VASP's HSE06 repeated 172 sums of the two relaxation energies to 0.3% of their mean in the wider gaps, and to 0.5% in the narrower. In one more it ended in another electronic state, and was 55% higher. A barrier that rests on an extended curve is rough. Searching 61 defects again, with three times the random moves, found a lower state at 7 of their 183 stable charges (4%).", "definitions": "Q is the mass-weighted distance along the straight line from the higher charge's minimum (x = 0) to the lower's (x = 1). A charge's relaxation energy is its energy at the other's structure above its own minimum. Its phonon energy is from the cell's curvature along Q about that minimum, and its Huang–Rhys factor counts the phonons in its relaxation. A barrier on the curves is the least classical energy at which the two states meet, with the carrier at its band's edge. Tunnelling or a crossing off the line can make a real activation energy far lower, and a repulsive centre's field adds to it. Marcus's is (released − λ)²/4λ, for the mean relaxation energy λ, where the two are within twofold. A capture is inverted if it releases more than the final charge's relaxation energy. Light's energies are vertical ones, between the level and that band's edge. They're given where they lie in the gap and both charges keep the carrier on the defect, and don't show that it glows. A width is at half height, for a Gaussian. It takes one vibration along the line for all those in the cell, and so is narrower than they would give wherever soft and stiff ones both take part. A cross-section is for direct capture by many phonons alone, into one final structure, and is the coefficient over √(3kT/m), with the density-of-states mass. It leaves out capture through excited or hydrogen-like states, other vibrations, Auger capture and light, so a real one can be far larger. The carrier is taken to be in its band, though many oxides trap holes by themselves. A host's atom between the sites, with an empty site beside it, has sometimes just swung aside by about 1 Å, with its bonds whole. A small v is a vacancy.", "notes_with_values_in_HSE06_unless_they_name_another_method": ["Some of these results are doubtful; see the notes after them."], "band_gap_eV": {"HSE06": 5.77, "DD-r²SCAN": 6.95, "HISS": 6.62, "r²SCAN": 4.99}, "level_above_valence_band_eV": {"HSE06": 1.67, "DD-r²SCAN": 2.29, "HISS": 2.2, "r²SCAN": 1.17}, "distance_between_the_minima_u½Å": {"HSE06": 1.28, "DD-r²SCAN": 1.27, "HISS": 1.25, "r²SCAN": 1.12}, "longest_move_of_an_atom_Å": {"HSE06": 0.18, "DD-r²SCAN": 0.16, "HISS": 0.15, "r²SCAN": 0.16}, "part_of_each_relaxation_energy_from_ions_beyond_the_cell_eV": 0.21, "states": [{"charge": 0, "net_spin_μB": 2, "structure_in_HSE06": "One C lies 0.78 Å from a 4-fold site of Si, with 3 N at 1.28 to 1.43 Å. A 4-fold site of Si is empty, 3.08 Å from the C. Of the host's other atoms, these have drawn together: N–N from 2.91 to 1.37 Å.", "relaxation_energy_eV": {"HSE06": 0.73, "DD-r²SCAN": 0.87, "HISS": 0.95, "r²SCAN": 0.57}, "phonon_energy_meV": {"HSE06": 55, "DD-r²SCAN": 61, "HISS": 63, "r²SCAN": 52}, "Huang_Rhys_factor": {"HSE06": 11.0, "DD-r²SCAN": 13.0, "HISS": 13.0, "r²SCAN": 8.6}}, {"charge": -1, "net_spin_μB": 1, "structure_in_HSE06": "One C lies 0.76 Å from a 4-fold site of Si, with 3 N at 1.27 to 1.44 Å. A 4-fold site of Si is empty, 3.08 Å from the C. Of the host's other atoms, these have drawn together: N–N from 2.91 to 1.37 Å.", "relaxation_energy_eV": {"HSE06": 0.87, "DD-r²SCAN": 0.97, "HISS": 1.02, "r²SCAN": 0.66}, "phonon_energy_meV": {"HSE06": 59, "DD-r²SCAN": 64, "HISS": 67, "r²SCAN": 58}, "Huang_Rhys_factor": {"HSE06": 13.0, "DD-r²SCAN": 13.0, "HISS": 14.0, "r²SCAN": 9.4}}], "electron_capture": {"reaction": "C_Si–v_Si(0) + e⁻ → C_Si–v_Si(-1)", "centre": "neutral", "energy_released_eV": {"HSE06": 4.1, "DD-r²SCAN": 4.66, "HISS": 4.43, "r²SCAN": 3.82}, "barrier_rests_on_an_extended_curve_in": "HSE06, DD-r²SCAN, HISS and r²SCAN", "barrier_on_the_curves_eV": {"HSE06": "over 2.5", "DD-r²SCAN": "over 2.5", "HISS": "over 2.5", "r²SCAN": "over 2.5"}, "Marcus's_barrier_eV": {"HSE06": "over 2.5", "DD-r²SCAN": "over 2.5", "HISS": "over 2.5", "r²SCAN": "over 2.5"}, "emitted_light_eV": {"HSE06": 3.22, "DD-r²SCAN": 3.69, "HISS": 3.41, "r²SCAN": 3.16}, "its_width_at_0_K_eV": {"HSE06": 0.61, "DD-r²SCAN": 0.64, "HISS": 0.66, "r²SCAN": 0.52}, "absorbed_light_that_frees_the_carrier_eV": {"HSE06": 4.82, "DD-r²SCAN": 5.53, "HISS": 5.38, "r²SCAN": 4.39}, "doubts_on_the_cross_section": "In HSE06 the capture releases over three times its relaxation energy, where one vibration gives far too little, and other routes usually take over.", "direct_multiphonon_cross_section_at_300_K_cm²": {"HSE06": "under 1e-24", "DD-r²SCAN": "under 1e-24", "HISS": "under 1e-24", "r²SCAN": "under 1e-24"}, "in_HSE06": {"coupling_eV_per_u½Å": 0.0074, "coupling_taken_at": "C_Si–v_Si(-1)", "Sommerfeld_factor_at_300_K": 1.0}}, "hole_capture": {"reaction": "C_Si–v_Si(-1) + h⁺ → C_Si–v_Si(0)", "centre": "attractive", "energy_released_eV": {"HSE06": 1.67, "DD-r²SCAN": 2.29, "HISS": 2.2, "r²SCAN": 1.17}, "barrier_rests_on_an_extended_curve_in": "HSE06, DD-r²SCAN, HISS and r²SCAN", "Marcus's_barrier_eV": {"HSE06": 0.24, "DD-r²SCAN": 0.51, "HISS": 0.37, "r²SCAN": 0.12}, "emitted_light_eV": {"HSE06": 0.94, "DD-r²SCAN": 1.42, "HISS": 1.25, "r²SCAN": 0.6}, "its_width_at_0_K_eV": {"HSE06": 0.5, "DD-r²SCAN": 0.55, "HISS": 0.6, "r²SCAN": 0.48}, "absorbed_light_that_frees_the_carrier_eV": {"HSE06": 2.54, "DD-r²SCAN": 3.26, "HISS": 3.21, "r²SCAN": 1.83}, "doubts_on_the_cross_section": "An attractive centre often captures much faster through its hydrogen-like states.", "direct_multiphonon_cross_section_at_300_K_cm²": {"HSE06": 3.8e-16, "DD-r²SCAN": 6.7e-18, "HISS": 1.2e-16, "r²SCAN": 9.9e-15}, "its_range_among_the_hybrids_in_decades": 1.8, "in_HSE06": {"coupling_eV_per_u½Å": 0.048, "coupling_taken_at": "C_Si–v_Si(0)", "Sommerfeld_factor_at_300_K": 21.0, "coefficient_at_300_K_cm³_per_s": 4.4e-09, "cross_section_cm²": {"150 K": 6.1e-16, "450 K": 3.7e-16}, "its_activation_energy_near_300_K_eV": -0.01}}, "agreement_between_methods": {"the_level_lies": {"in the gap's lower half": "HSE06, DD-r²SCAN, HISS and r²SCAN"}, "the_lower_barrier_on_the_curves_is": {"the hole's": "HSE06, DD-r²SCAN, HISS and r²SCAN"}, "the_electron's_capture_is": {"inverted": "HSE06, DD-r²SCAN, HISS and r²SCAN"}, "the_hole's_capture_is": {"inverted": "HSE06, DD-r²SCAN, HISS and r²SCAN"}, "range_of_λ_among_the_hybrids_as_percent_of_its_mean": 20}, "atoms_in_HSE06": {"orbital_that_takes_the_carrier": "By Löwdin's projections at x = 0.5 and one k-point, which can make like atoms differ, it has 60% on N5 (mostly p), 12% on N4 (mostly p) and 5% on N10 (mostly p), and 3% on the half of the atoms that is furthest from the defect.", "bonds_and_near_distances_that_change_most_Å_from_0_to_-1": ["N1–N4 3.401 → 3.504", "N5–N4 2.977 → 3.064", "Si2–N5 1.717 → 1.637", "Si1–N5 1.704 → 1.626", "Si1–N2 1.800 → 1.846", "N6–N1 3.261 → 3.226", "Si2–N7 1.723 → 1.758", "Si2–N9 1.740 → 1.774", "Si1–N8 1.739 → 1.772"], "shortest_distances_between_a_vacancy's_neighbours_Å": ["N–N 3.00 → 3.01 (2.81 in the perfect crystal)", "N–N 2.98 → 3.06 (2.81 in the perfect crystal)", "N–N 3.13 → 3.14 (2.78 in the perfect crystal)", "N–N 3.26 → 3.23 (2.84 in the perfect crystal)", "N–N 3.40 → 3.50 (2.91 in the perfect crystal)", "N–N 3.58 → 3.58 (2.84 in the perfect crystal)"], "columns": "atom | place at x = 0, in Å from the defect's middle | move to x = 1, in Å | moments at x = 0 and 1, in μB | Bader charges likewise", "nearest_atoms": ["C1 | -0.34 0.19 1.49 | 0.02 0.00 0.00 | 0.00 0.00 | 1.54 1.55", "N1 | -0.13 0.77 0.38 | 0.09 0.03 0.04 | 0.03 0.00 | -1.70 -1.74", "N2 | -1.03 -1.06 1.50 | 0.00 0.01 -0.02 | 0.00 0.00 | -1.91 -1.88", "N3 | 0.05 0.73 2.76 | 0.00 0.00 0.02 | 0.00 0.00 | -1.90 -1.92", "N4 | 0.35 0.79 -2.99 | 0.15 0.06 -0.06 | 0.07 0.00 | -2.25 -2.30", "N5 | -1.01 -1.40 -1.50 | -0.02 0.09 0.00 | 0.67 0.01 | -1.71 -2.29", "N6 | 2.02 -1.43 -0.72 | -0.01 0.01 0.00 | 0.42 0.42 | -1.19 -1.18", "Si1 | -1.82 -1.62 -0.02 | 0.03 0.00 -0.08 | 0.04 0.00 | 3.17 3.16", "Si2 | -1.85 -1.69 -2.97 | 0.04 0.01 0.08 | 0.04 0.00 | 3.19 3.18", "N7 | -1.06 -1.22 -4.43 | 0.00 0.01 0.03 | 0.00 0.00 | -2.40 -2.39", "N8 | -3.43 -0.96 -0.03 | -0.01 -0.03 0.00 | 0.00 0.00 | -2.39 -2.39", "N9 | -3.45 -0.99 -2.96 | -0.01 -0.03 0.00 | 0.00 0.00 | -2.39 -2.39", "N10 | -2.06 -3.37 0.01 | -0.02 -0.02 0.03 | 0.04 0.00 | -2.36 -2.39"]}, "curves_in_HSE06": {"columns": "x | Q in u½Å | the cell's energy in eV above its own minimum, of C_Si–v_Si(0) | of C_Si–v_Si(-1). Brackets mark a point that the curve leaves out, as one charge's electrons are changing their state there or before it, and a dash one that wasn't obtained.", "points": ["-2.07 | -2.65 | 2.595 | –", "-1.52 | -1.94 | 1.398 | –", "-1.00 | -1.28 | 0.603 | –", "-0.49 | -0.63 | 0.147 | (1.347)", "0.00 | 0.00 | 0.000 | 0.667", "0.25 | 0.32 | 0.036 | 0.379", "0.50 | 0.64 | 0.140 | 0.170", "0.75 | 0.96 | 0.305 | 0.043", "1.00 | 1.28 | 0.519 | 0.000", "1.45 | 1.86 | 1.002 | 0.143", "1.93 | 2.46 | (1.653) | 0.603", "2.41 | 3.08 | – | 1.402", "2.91 | 3.72 | – | 2.601"]}, "host_crystal": {"primitive_cell_Å": ["0.0000 0.0000 -2.9061", "3.8027 -6.5865 0.0000", "-7.6055 0.0000 0.0000"], "supercell_matrix": [[0, 2, 1], [0, 1, -1], [-4, -1, 0]], "nearest_image_Å": 13.2, "means_over_directions_in_r²SCAN": {"optical_permittivity": 4.02, "static_permittivity": 7.75, "mean_longitudinal_optical_phonon_meV": 130}, "masses_of_one_band_and_valley_in_HSE06": {"electron": {"density_of_states": 0.71, "harmonic_mean": 0.47}, "hole": {"density_of_states": 1.0, "harmonic_mean": 0.96}}}, "notes_on_the_results": {"notes_with_values_in_HSE06_unless_they_name_another_method": ["In the search for starts C_Si–v_Si(0) had another spin within 0.1 eV, so its spin is undecided.", "This C_Si–v_Si(-1) lies 0.11 eV above the lowest that was found at that charge, and so is metastable. The level between the two charges' lowest states is at 1.56 eV from the valence band's edge."]}, "run_times": ["HSE06 relaxation and search for lower electronic states in our DFT code, 4 runs (167 atoms): 23 to 42 s each on one H100.", "HSE06 in our DFT code: both charges' relaxations, the points of both curves, and the searches for lower electronic states (167 atoms): 132 s on one H100.", "HSE06 relaxation of the perfect supercell, and band edges in the primitive cell, in our DFT code (168 atoms): 27 s on one H200.", "HSE06 electron–phonon couplings with the band edges in our DFT code (167 atoms): 128 s on one H100.", "DD-r²SCAN in our DFT code: both charges' relaxations, the points of both curves, and the searches for lower electronic states (167 atoms): 175 s on one H100.", "DD-r²SCAN relaxation of the perfect supercell, and band edges in the primitive cell, in our DFT code (168 atoms): 17 s on one H200.", "HISS in our DFT code: both charges' relaxations, the points of both curves, and the searches for lower electronic states (167 atoms): 211 s on one H100.", "HISS relaxation of the perfect supercell, and band edges in the primitive cell, in our DFT code (168 atoms): 37 s on one H200.", "r²SCAN in our DFT code: both charges' relaxations, the points of both curves, and the searches for lower electronic states (167 atoms): 761 s on 32 vCPUs (AMD EPYC 9755).", "r²SCAN relaxation of the perfect supercell, and band edges in the primitive cell, in our DFT code (168 atoms): 12 s on 32 vCPUs (AMD EPYC)."]}